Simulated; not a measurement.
{"formula": "NaAlSe2", "space_group": "C2/c", "property": "spin–orbit splittings at the band edges", "method": {"name": "r²SCAN with spin–orbit coupling", "program": "dft", "known_error": "In our tests on 11 semiconductors with no atom heavier than tellurium, r²SCAN's split-off energies were typically 5% under the measured ones (in Carrier and Wei, arXiv:cond-mat/0403409), while its gaps are usually too narrow, and its spin splittings have had only one test against measurement (Sakano et al., arXiv:1205.3005)."}, "notes": ["The bands, and so the gap, were made self-consistent with spin–orbit coupling, with no atom moved.", "The crystal has an inversion, which with time reversal keeps every level twofold, so no band's spins are split.", "The remaining notes are on the crystal's structure and ground state.", "The gap in r²SCAN is typically 20 to 30% too narrow, by our tests."], "caution": "The crystal's structure or ground state is in some doubt; see the notes after the results.", "values": {"r²SCAN_gap_without_the_coupling_eV": 3.04, "r²SCAN_gap_with_the_coupling_eV": 3.04, "valence_top_at": "Γ", "conduction_bottom_at": "Γ", "valence_spin_splitting_meV": 0, "valence_spin_splitting_coefficient_α_eV_Å": 0, "conduction_spin_splitting_meV": 0, "conduction_spin_splitting_coefficient_α_eV_Å": 0}, "structure": {"cell": {"a": 10.816, "b": 10.695, "c": 14.115, "beta": 101.3}, "sites": [["Na", "8f", 0.0627, 0.2143, 0.383], ["Na", "8f", 0.2245, 0.4359, 0.1267], ["Al", "8f", 0.096, 0.1832, 0.652], ["Al", "8f", 0.148, 0.4309, 0.8506], ["Se", "4e", 0, 0.4369, 0.25], ["Se", "4e", 0, 0.9548, 0.25], ["Se", "8f", 0.0557, 0.3034, 0.9558], ["Se", "8f", 0.207, 0.0673, 0.5495], ["Se", "8f", 0.2455, 0.193, 0.2483]], "relaxed_in": "r²SCAN", "starting_structure": "a measured one from the Crystallography Open Database"}, "ground_state": {"method": "r²SCAN", "program": "dft", "energy_above_hull_meV_per_atom": 0, "magnetic_order": "none"}, "notes_on_the_results": {"notes": ["Without the coupling, neither edge is a threefold level that lies clear of the other bands, so no split-off energy is given.", "The remaining notes are on the crystal's structure and ground state.", "The crystal's relaxation moved far from the starting structure."]}, "run_times": {"this_property": ["r²SCAN+SOC single point with band energies (32 atoms, 16 k-points, with a search for the band edges over many further k-points): 48 s on 16 vCPUs (AMD EPYC)."]}}